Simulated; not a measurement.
{"formula": "BaAg2RuF8", "space_group": "P2/m", "property": "relaxed structure and formation energy", "method": {"name": "r²SCAN", "program": "dft", "known_error": "On oxides and halides in our tests, it missed measured formation enthalpies by 0.07 eV per atom and volumes by 1% on average. Its competing phases and elements may have used one too. Put on one zero, their energies agreed within 0.13 meV per atom in nine of ten, but about one magnetic run in fifty ended in another state."}, "notes": ["A learned potential took the relaxation's first steps, and DFT finished it. No distortion of lower symmetry was looked for, except any that an order of spins or orbitals brings, so the crystal may be unstable against one.", "The hull is built from a list of measured and predicted phases of these elements, in the same method. Most of those were relaxed by a learned potential and then loosely by DFT, which in a few left the potential's cell as it was.", "In our tests the cohesive energies of 22 transition metals missed by 0.4 eV per atom on average, and a compound carries its elements' errors in proportion.", "A label such as F1 counts that element's sites, in the structure's order.", "The formation energy is relative to fcc Ag, bcc Ba, hcp Ru and F₂ molecules.", "Our list of phases has no other structure of this formula, so none was compared.", "Its gap is called direct or indirect in the zone of the magnetic cell, which is twice as large as the crystal's primitive cell and folds its bands.", "The calculation leaves out spin–orbit coupling, which is strong on Ru, and can change or remove the moments, and with them the order and any gap.", "r²SCAN can choose the wrong magnetic order, or give one to a crystal that really has none."], "caution": "Some of these results are doubtful; see the notes after them.", "values": {"formation_energy_eV_per_atom": -2.268, "energy_above_hull_meV_per_atom": 63, "cohesive_energy_eV_per_atom": 4.03, "band_gap_eV": 0.76, "gap_is_direct": true, "least_direct_gap_eV": 0.76, "density_g_per_cm3": 5.33, "volume_Å3_per_atom": 15.72, "magnetic_order": "antiferromagnetic", "kind_of_order_is_decided_in_this_method": false, "net_moment_μB_per_formula_unit": 0.0, "dimensions_of_bonding": 3, "is_polar": false, "nearest_neighbours_Å": {"Ru–F": 1.89, "Ag–F": 2.38, "Ba–F": 2.6}, "neighbours": {"Ag": "6 F (2 at 2.38, 2 at 2.50 and 2 at 2.51 Å)", "Ba": "8 F (2 at 2.60, 2 at 2.67 and 4 at 2.73 Å)", "Ru": "6 F (2 at 1.89 and 4 at 1.96 Å) [RuF₆ octahedron, angles 84 to 96°]", "F1": "2 Ag at 2.38 Å and 2 Ba at 2.60 and 2.67 Å", "F2": "1 Ru at 1.89 Å and 2 Ag at 2.51 Å", "F3": "1 Ru at 1.96 Å, 1 Ag at 2.50 Å and 1 Ba at 2.73 Å"}, "shortest_distances_of_other_pairs_Å": {"Ag–Ag": 3.8, "Ba–Ru": 3.85, "Ag–Ru": 3.87, "Ag–Ba": 3.9}, "lowest_mixture_of_other_formulas": [{"formula": "BaRuF6", "space_group": "R-3", "share_of_atoms": 0.667, "formation_energy_eV_per_atom": -2.916, "structure_is_from": "our own calculations"}, {"formula": "AgF", "space_group": "P6_3/mmc", "share_of_atoms": 0.333, "formation_energy_eV_per_atom": -1.159, "structure_is_from": "our own calculations"}], "energy_above_that_mixture_meV_per_atom": 63}, "structure": {"cell": {"a": 4.468, "b": 7.69, "c": 5.519, "beta": 95.63}, "sites": [["Ag", "2i", 0, 0.253, 0], ["Ba", "1g", 0.5, 0, 0.5], ["Ru", "1h", 0.5, 0.5, 0.5], ["F", "2m", 0.0216, 0, 0.7555], ["F", "2n", 0.1402, 0.5, 0.2875], ["F", "4o", 0.3828, 0.3112, 0.7094]], "relaxed_in": "r²SCAN", "before_relaxation": {"source": "a calculated one from the Alexandria database", "space_group": "P2/m", "cell": {"a": 4.588, "b": 7.757, "c": 5.66, "beta": 94.1}, "sites": [["Ag", "2i", 0, 0.253, 0], ["Ba", "1g", 0.5, 0, 0.5], ["Ru", "1h", 0.5, 0.5, 0.5], ["F", "2m", 0.0044, 0, 0.753], ["F", "2n", 0.1518, 0.5, 0.2867], ["F", "4o", 0.3731, 0.31, 0.7045]]}}, "notes_on_the_results": {"notes": ["The lowest orders that were compared lie within 1 meV per magnetic atom of each other, so in this method the crystal would order only below about 10 K, if at all, unless other pairs of spins couple more strongly.", "Through its 6 F, Ag shares edges with 2 Ag and 2 Ba, and corners with 2 Ba and 4 Ru. Through its 8 F, Ba shares edges with 4 Ag, 2 Ba and 2 Ru, and corners with 4 Ag. Through its 6 F, Ru shares edges with 2 Ba, and corners with 8 Ag.", "The AgF in the mixture lies 20 meV per atom below a measured form, which is in space group Fm-3m (COD 9008598).", "The magnetic order is undecided, since the lowest states are too close to rank with confidence.", "The gap depends on the order: in r²SCAN and on the same k-points, another state, with a net moment of 2.0 μB per formula unit, has a gap that is 0.18 eV narrower.", "Without a U, the gap in r²SCAN of a compound with moments on an open d shell can be several times too narrow."]}, "run_times": {"relaxation_and_ground_state": ["The learned potential PET-MAD, first guess at the structure, which DFT may not use (12 atoms): 18 s on 4 vCPUs (AMD EPYC).", "r²SCAN single point, 7 runs (12 atoms): from 9 s (108 k-points, light settings) to 22 s (120 k-points, spin-polarised, light settings) on 4 vCPUs (AMD EPYC), summing to 1.9 min.", "r²SCAN single point, 13 runs (spin-polarised): from 11 s (12 atoms, 126 k-points, light settings) to 38 s (24 atoms, 112 k-points) on 16 vCPUs (AMD EPYC), summing to 4.2 min.", "r²SCAN relaxation (12 atoms, 108 k-points, spin-polarised, 7 steps): 27 s on 16 vCPUs (AMD EPYC).", "r²SCAN single point with band energies, 2 runs (24 atoms, 112 k-points, spin-polarised): 40 s (bands at 24 k-points) and 69 s (bands at 118 k-points) on 16 vCPUs (AMD EPYC).", "Together these used 1.9 vCPU-hours."]}}